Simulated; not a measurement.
{"formula": "MgBeSe2", "space_group": "Cm", "property": "phonon spectrum", "method": {"name": "harmonic phonons by finite displacements in r²SCAN", "program": "The DFT code for the forces and phonopy 4.13 for the dynamical matrices, with our own scripts for the force constants, their interpolation and the sums", "known_error": "In our tests of r²SCAN on insulators without moments, the highest optical frequency at Γ, without any longitudinal shift, was typically 1.3% from the measured one (91 crystals) and the entropy at 298 K 1.2% (62), with nine in ten within about 6 and 4%, but one soft polar mode was 30% too low. Those tests had phonopy's usual interpolation, and not this one, which hasn't been tested against measurement. It's least sure for the softest sound waves, which it can make too stiff or too soft, and so for the displacements, above all in layers, chains or molecules."}, "notes": ["The force constants are from frozen waves at 6 distinct wavevectors, on a superlattice that is at least 7 Å across.", "The LO–TO splitting is from Born charges and ε∞ found by perturbation theory with r²SCAN.", "The optical frequencies at Γ are without the shift of the longitudinal modes.", "On a superlattice under 10 Å across the displacements may be off by 5% or more, since it has few of the long waves on which they rest.", "The sums over the modes are given whether or not the crystal survives to each temperature, and leave out anharmonicity and thermal expansion.", "An instability between the calculated wavevectors could be missed, as could a weak one to a uniform strain.", "The Debye temperature is that of a Debye spectrum with the same mean frequency, and can lie far from the usual one, which rests on the sound waves.", "Wavevectors q are in the reciprocal axes of the conventional cell.", "The remaining notes are on the crystal's structure and ground state.", "The gap in r²SCAN is typically 20 to 30% too narrow, by our tests."], "structure": {"cell": {"a": 12.912, "b": 3.875, "c": 6.926, "beta": 99.02}, "sites": [["Mg", "2a", 0, 0, 0], ["Mg", "2a", 0.241, 0, 0.7266], ["Be", "2a", 0.4894, 0, 0.4793], ["Be", "2a", 0.748, 0, 0.2476], ["Se", "2a", 0.2002, 0, 0.0782], ["Se", "2a", 0.4404, 0, 0.7742], ["Se", "2a", 0.6658, 0, 0.5121], ["Se", "2a", 0.9247, 0, 0.323]], "relaxed_in": "r²SCAN", "starting_structure": "a calculated one from the Alexandria database"}, "values": {"has_imaginary_modes": false, "highest_frequency_cm-1": 524, "optical_frequencies_at_gamma_cm-1": [64, 77, 97, 111, 125, 133, 180, 184, 197, 278, 279, 280, 291, 313, 317, 367, 382, 435, 472, 488, 501], "highest_longitudinal_frequency_at_gamma_cm-1": 521, "frequencies_at_zone_boundary_cm-1": {"q = (1, 0, 0)": [51, 57, 58, 61, 79, 79, 102, 115, 136, 144, 197, 198, 279, 281, 281, 307, 308, 329, 359, 389, 467, 475, 511, 524], "q = (0, 0, 1/2)": [52, 65, 65, 72, 90, 112, 117, 125, 140, 145, 162, 196, 278, 279, 280, 289, 323, 349, 364, 380, 435, 470, 497, 520], "q = (1, 0, 1/2)": [54, 70, 80, 80, 83, 106, 112, 120, 149, 157, 163, 169, 278, 278, 280, 298, 317, 338, 356, 388, 461, 468, 505, 523], "q = (1/2, 1/2, 1/2)": [70, 79, 89, 100, 106, 115, 137, 143, 174, 177, 190, 191, 276, 284, 298, 302, 305, 313, 381, 400, 443, 455, 485, 507], "q = (1/2, 1/2, 0)": [78, 92, 110, 118, 120, 127, 143, 148, 164, 166, 175, 185, 275, 286, 301, 301, 306, 312, 380, 398, 436, 443, 482, 492]}, "dispersion_cm-1": {"(ζ, 0, 0)": {"ζ = 0": [0, 0, 0, 64, 77, 97, 111, 125, 134, 180, 184, 197, 279, 280, 287, 295, 316, 326, 367, 382, 466, 472, 501, 513], "ζ = 1/4*": [17, 18, 37, 63, 76, 94, 112, 116, 131, 183, 187, 193, 279, 280, 285, 297, 314, 327, 365, 383, 466, 473, 503, 514], "ζ = 1/2*": [32, 35, 62, 69, 74, 88, 101, 114, 124, 180, 191, 192, 279, 280, 282, 302, 312, 328, 362, 386, 467, 474, 506, 518], "ζ = 3/4*": [44, 49, 60, 66, 82, 85, 98, 115, 122, 163, 195, 197, 279, 281, 281, 305, 309, 329, 360, 388, 467, 475, 510, 522], "ζ = 1": [51, 57, 58, 61, 79, 79, 102, 115, 136, 144, 197, 198, 279, 281, 281, 307, 308, 329, 359, 389, 467, 475, 511, 524]}, "(0, ζ, 0)": {"ζ = 0": [0, 0, 0, 64, 77, 99, 111, 125, 133, 180, 183, 197, 278, 280, 291, 291, 313, 317, 369, 435, 459, 472, 488, 501], "ζ = 1/4*": [47, 69, 89, 100, 101, 116, 125, 143, 146, 175, 178, 189, 277, 288, 291, 302, 307, 312, 391, 424, 447, 453, 477, 488], "ζ = 1/2*": [74, 93, 105, 123, 127, 131, 139, 143, 161, 169, 180, 181, 275, 286, 300, 301, 307, 312, 379, 401, 435, 442, 482, 492], "ζ = 3/4*": [71, 78, 84, 94, 104, 112, 125, 139, 149, 153, 185, 188, 276, 287, 294, 299, 304, 318, 381, 410, 435, 469, 491, 501], "ζ = 1": [51, 57, 58, 61, 79, 79, 102, 115, 136, 144, 197, 198, 279, 281, 281, 307, 308, 329, 359, 389, 467, 475, 511, 524]}, "(0, 0, ζ)": {"ζ = 0": [0, 0, 0, 64, 77, 97, 111, 125, 133, 180, 183, 197, 279, 280, 280, 291, 317, 349, 367, 382, 436, 486, 493, 520], "ζ = 1/8*": [17, 18, 33, 65, 82, 96, 111, 118, 139, 174, 184, 197, 279, 280, 280, 291, 318, 349, 366, 381, 436, 484, 493, 520], "ζ = 1/4*": [32, 36, 65, 66, 92, 94, 112, 112, 146, 162, 178, 197, 279, 279, 280, 290, 320, 349, 365, 381, 435, 479, 494, 520], "ζ = 3/8*": [45, 52, 66, 82, 91, 97, 112, 124, 145, 149, 168, 197, 278, 279, 280, 289, 322, 349, 365, 380, 435, 473, 496, 520], "ζ = 1/2": [52, 65, 65, 72, 90, 112, 117, 125, 140, 145, 162, 196, 278, 279, 280, 289, 323, 349, 364, 380, 435, 470, 497, 520]}}, "density_of_states": {"bin_width_cm-1": 40, "percent_of_modes": [1, 9, 16, 12, 13, 0, 5, 18, 2, 5, 5, 7, 8, 0]}, "mean_frequency_cm-1": 247, "mean_frequency_by_element_cm-1": {"Mg": 262, "Be": 427, "Se": 150}, "debye_temperature_of_the_mean_frequency_K": 474, "widest_gap_cm-1": 77, "branch_groups": [{"branches": 12, "range_cm-1": [0, 198], "kinetic_energy_percent": {"Se": 87, "Mg": 10}}, {"branches": 12, "range_cm-1": [275, 524], "kinetic_energy_percent": {"Be": 47, "Mg": 40, "Se": 13}}], "zero_point_energy_meV_per_atom": 45.9, "vibrational_free_energy_meV_per_atom": {"50 K": 46, "100 K": 43, "200 K": 28, "298 K": 4, "600 K": -108, "1000 K": -316}, "vibrational_entropy_J_per_K_mol_atoms": {"50 K": 2.7, "100 K": 8.5, "200 K": 19.1, "298 K": 27.2, "600 K": 43.3, "1000 K": 55.8}, "isochoric_heat_capacity_J_per_K_mol_atoms": {"50 K": 5.4, "100 K": 11.7, "200 K": 18.8, "298 K": 21.6, "600 K": 24.0, "1000 K": 24.6}, "isochoric_specific_heat_at_298_K_J_per_g_K": 0.453, "mean_on_site_force_constant_N_per_m": {"Mg": 109, "Be": 101, "Se": 134}, "rms_displacement_along_one_axis_at_298_K_Å": {"Mg": 0.11, "Be": 0.105, "Se": 0.094}, "rms_displacement_along_one_axis_at_0_K_Å": {"Mg": 0.059, "Be": 0.071, "Se": 0.043}, "rms_displacement_by_axis_at_298_K_Å": {"Mg": {"a": 0.113, "b": 0.112, "c": 0.105}, "Be": {"a": 0.102, "b": 0.109, "c": 0.105}, "Se": {"a": 0.095, "b": 0.097, "c": 0.092}}}, "ground_state": {"method": "r²SCAN", "program": "dft", "energy_above_hull_meV_per_atom": 60, "magnetic_order": "none"}, "notes_on_the_results": {"notes": ["For the interpolation, each force constant, apart from the dipoles' part, which is summed by Ewald's method, is shared among its pair's periodic images, with weights that fall as the seventh power of their distance, and the shares are then adjusted to meet Born and Huang's conditions of rotational invariance and zero stress. That leaves the modes at the superlattice's own wavevectors as they were calculated.", "The zone's boundary is listed only where a wave doubles the cell. The softest mode there has 79% of its kinetic energy on Se and 19% on Mg, and moves the atoms mostly along b.", "The dispersion's lines are in the reciprocal axes of the conventional cell, and run from Γ up to the wave that doubles the primitive cell. A point with * is interpolated, which is least sure for the lowest branches, and can make a real mode imaginary, or an imaginary one real. At ζ = 0 the longitudinal modes have their shift for that direction. On a superlattice under 10 Å across, a low mode with * can be off by half or more, as one was in our test of HfVGe."]}, "run_times": {"this_property": ["r²SCAN single point, 131 runs: from 15 s (8 atoms, 96 k-points) to 46 s (16 atoms, 48 k-points) on 4 vCPUs, summing to 70 min.", "r²SCAN DFPT permittivity and Born charges with their ground state (8 atoms, 60 k-points, further k-points of its own for the field's response): 13 s on 16 vCPUs (AMD EPYC).", "phonopy, phonon spectrum and thermal properties from given force constants (8 atoms): 3 s on 4 vCPUs (AMD EPYC).", "phonopy, phonon spectrum and thermal properties from given force constants (8 atoms): 18 s on 1 vCPU (Intel Xeon).", "phonopy, phonon density of states from given force constants (8 atoms): 7 s on 1 vCPU (Intel Xeon).", "phonopy, phonon dispersion from given force constants (8 atoms): 1 s on 1 vCPU (Intel Xeon).", "Together these used 4.7 vCPU-hours."]}}